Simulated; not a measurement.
{"molecule": "Ge(SiH3)", "what": "The cross section and rate for the ionisation of (silyl)germanium by electrons, with its polarisability, in the gas", "formula": "H3GeSi", "ligands": {"SiH3": "silyl"}, "about": "Each species is calculated as one molecule in vacuum, in its lowest form found. Molecules are chosen to fill series, and some have never been made.", "series": ["The ions of M(SiH3), in the gas", "The ions of GeX, in the gas", "The ions of GeHₙ(SiH3), in the gas", "The ions of GeMeₙ(SiH3), in the gas", "The ions of Ge(SiH3)ₙ, in the gas"], "method": {"structure": "The lowest form found of the neutral, a doublet, from starts that the learned potential OrbMol-v2 proposed. It was relaxed in ωB97X-D3(BJ), in PySCF.", "cross_section": "The binary-encounter-Bethe (BEB) model of Kim and Rudd (Phys. Rev. A 50, 3954), a formula with no fitted constant, on the binding and kinetic energies of Hartree–Fock orbitals from PySCF 2.15.1. Those are in def2-TZVP. The level with the largest share (96%) of the orbital that ωB97X-D3(BJ)'s ion lacks is moved to ωB97M-V's vertical ionisation energy, as is any that lies above that, and the others keep Hartree–Fock's energies, which are often too deep. The rates depend strongly on those levels, so they're rougher than the peak. It's the total over all the ions that a collision gives, but leaves out excitation followed by autoionisation. Orbitals of like energies are listed together. Atoms beyond Ne have that basis uncontracted, and SBKJC core potentials, after Huo and Kim (Chem. Phys. Lett. 319, 576). Ionisation from those cores is left out.", "on_G₀W₀'s_levels": "The same sum, on ωB97X-D3(BJ)'s orbitals in that basis, with their binding energies from PySCF's G₀W₀ (density-fitted, by analytic continuation), and with no level moved. Each estimates a band of the photoelectron spectrum, without spin–orbit coupling, though beyond about 20 eV a real band often breaks up into satellites. Levels that DFT puts deeper than 40 eV only keep DFT's energies, and are marked so. A level's make-up is Löwdin's, in the free atoms' orbitals. Each spin has levels of its own, which only roughly stand for the ion's multiplets.", "dipole_and_polarisability": "ωB97M-V without its VV10 term, in PySCF, with all electrons in x2c-TZVPPall and diffuse functions. The polarisability is the electronic part alone, from the dipole in small static fields."}, "checks_against_measurements": ["On 13 measured peak cross sections of main-group molecules (etchants, CO2 and halides of Si, Ga, Ge and Sn), BEB on Hartree–Fock's levels is off by a mean of 1.54 Å² (20.6%), and it misses the limits that were set beforehand (20% in values, 50% in their differences, and 85% of those with the right sign). Its mean signed error is -9.8%, and its largest is 3.71 Å². Its differences between related molecules are 38% off, and 10 of the 11 that are clearly not zero have the right sign. On those 13, BEB on G₀W₀'s levels is off by 22.7%, and misses the limits too. On 7 more (alcohols, oxides of nitrogen and C2H2), which are too few to judge, the two are off by 12.5% and 20.6%, or 16.1% and 19.5% with a rough value for SiMe4.", "The rates, and the cross sections away from the peak, aren't checked.", "On 240 measured photoelectron bands up to 20 eV, of 50 small closed-shell molecules with no metal (matched in order), G₀W₀ is off by a mean of 0.24 eV (1.6%) and at most 1.0 eV, which passes the limit of 3% that was set beforehand. On 58 measured first bands of closed shells, many with heavy atoms, G₀W₀ is off by a mean of 0.15 eV (1.3%) and at most 0.5 eV, which passes the limit of 3% that was set beforehand. Radicals' aren't checked.", "On 16 measured polarisabilities (of hydrides, halides, three metallocenes and OsO4), ωB97M-V is off by a mean of 0.31 Å³ (3.6%), which passes the limit of 6% that was set beforehand, as do its trends. It had no case like this one, so this counts as unchecked."], "vertical_ionisation_energy_eV": {"ωB97M-V": 7.56, "PBE0-D3(BJ)": 7.66, "r²SCAN-D4": 7.79, "B2GP-PLYP-D3(BJ)": 7.6, "CCSD(T)": 7.65}, "Hartree–Fock_orbitals_[binding_eV,kinetic_eV,electrons]": [[7.9, 10.6, 1, "moved to the ionisation energy"], [8.7, 11.9, 1], [9.0, 12.1, 1], [13.1, 14.2, 4], [15.2, 9.6, 1], [16.8, 9.7, 1], [19.9, 7.7, 2]], "BEB_cross_section_Å²": {"8 eV": 0.0993, "10 eV": 0.886, "12 eV": 1.83, "15 eV": 3.3, "20 eV": 5.54, "30 eV": 8.11, "50 eV": 9.23, "70 eV": 8.9, "100 eV": 8.0, "200 eV": 5.67, "500 eV": 3.05, "1000 eV": 1.78}, "its_peak": {"eV": 50, "Å²": 9.23}, "BEB_rate_coefficient_for_Maxwellian_electrons_m³_per_s": {"kT = 2 eV": {"value": 9.5e-16, "with_the_methods'_highest_and_lowest_ionisation_energies": [8.8e-16, 9.5e-16]}, "kT = 3 eV": {"value": 5.1e-15, "with_the_methods'_highest_and_lowest_ionisation_energies": [4.9e-15, 5.1e-15]}, "kT = 5 eV": {"value": 2.3e-14, "with_the_methods'_highest_and_lowest_ionisation_energies": [2.3e-14, 2.3e-14]}, "kT = 10 eV": {"value": 9e-14, "with_the_methods'_highest_and_lowest_ionisation_energies": [8.8e-14, 9e-14]}}, "on_G₀W₀'s_levels": {"G₀W₀_levels_[binding_eV,kinetic_eV,electrons,make-up]": [[7.7, 10.9, 1, "92% Ge 4p"], [8.8, 12.1, 1, "51% Ge 4p, 25% Si 3p"], [9.2, 12.3, 1, "51% Ge 4p, 26% Si 3p"], [12.5, 14.1, 4, "57% H 1s, 39% Si 3p"], [14.8, 9.7, 1, "63% Ge 4s"], [15.6, 9.9, 1, "56% Ge 4s"], [18.1, 7.5, 2, "44% Si 3s, 29% H 1s"]], "BEB_cross_section_Å²": {"8 eV": 0.0703, "10 eV": 0.789, "12 eV": 1.71, "15 eV": 3.35, "20 eV": 5.81, "30 eV": 8.51, "50 eV": 9.64, "70 eV": 9.28, "100 eV": 8.32, "200 eV": 5.88, "500 eV": 3.16, "1000 eV": 1.85}, "its_peak": {"eV": 50, "Å²": 9.64}, "BEB_rate_coefficient_for_Maxwellian_electrons_m³_per_s": {"kT = 2 eV": 9e-16, "kT = 3 eV": 5.1e-15, "kT = 5 eV": 2.4e-14, "kT = 10 eV": 9.4e-14}, "agreement": "Its first level, at 7.67 eV, is 2% above ωB97M-V's vertical ionisation energy without its spin–orbit shift. Its peak is 4% above that on Hartree–Fock's levels, and its rate at kT = 3 eV is 2% below theirs."}, "in_ωB97M-V": {"dipole_moment_D": 0.6, "mean_polarisability_Å³": 10.7}, "atoms_in_ωB97X-D3(BJ)_Å": "Ge 0.000 0.000 0.000; Si -0.765 0.528 -2.232; H -1.155 1.948 -2.447; H 0.167 0.144 -3.326; H -1.996 -0.307 -2.369", "run_times": ["ωB97X-D3(BJ) relaxations of a neutral species, with its vibrations, and its single points in four functionals and with spin–orbit coupling, and its ions at that structure, its Hartree–Fock orbitals and its dipole in small fields, in PySCF (5 atoms): 394 s on 4 vCPUs (AMD EPYC).", "ωB97X-D3(BJ) single points of a neutral and its cation, with the neutral's Hartree–Fock orbitals and G0W0 levels, in PySCF (5 atoms): 41 s on 4 vCPUs (Intel Xeon)."]}